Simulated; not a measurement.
{"formula": "NpH3", "space_group": "Cmc2_1", "property": "Mössbauer parameters", "of": {"nucleus": "237Np"}, "method": {"name": "r²SCAN", "program": "dft", "known_error": "In our tests its isomer shifts missed 6 measured ones by 6 mm/s on average, of a range of 92."}, "notes": ["The parameters are for atoms at rest. They are calculated with harder PAW data than usual. Velocities are for the γ ray of 59.54 keV. The coupling is eQVzz, for the ground level's tabulated quadrupole moment Q of +3886 mb (Stone, IAEA, INDC(NDS)-0833, 2021). A site's number counts its element's sites in the structure's order.", "The isomer shift is against NpAl₂, from the density at the nucleus by a straight line that is fitted to the measured shifts of 6 sites. So few sites, of which only one is in a metal, make the known error itself unsure. The one of Np(VI) was missed by 16 mm/s when it was left out of the fit. We haven't compared this nucleus's calculated couplings with measured ones.", "Spin–orbit coupling is left out, which can move the gradients at and beside Np. In our tests it moved some heavy elements' by next to nothing, and Bi's in Bi₂Se₃ by over half.", "The gradients are those of the magnetic state, whose order, uneven filling of the orbitals or slight distortion can give a site a gradient or an asymmetry that the structure's symmetry forbids.", "The remaining notes are on the crystal's structure and ground state.", "A partly filled 5f shell has several states in r²SCAN, and a calculation can end in one that is up to 0.1 eV per atom above the lowest, with another gap and another ranking of the magnetic orders. An order of the 5f electrons can distort a crystal far more here than it really does: in our tests it strained a cubic one by 3.5%.", "The ground state's moments on neptunium are the spins alone, without the orbital moments that spin–orbit coupling brings. The real moments on neptunium, and their order, may be quite different, or they may vanish.", "r²SCAN puts the filled 5f levels of neptunium too high and the empty ones too low, so the real gap may be much wider than r²SCAN's.", "The ground state's two gaps alone don't show whether spin–orbit coupling has inverted the bands.", "With spin–orbit coupling a gap in r²SCAN is usually too narrow, unless the bands are inverted, so it needn't be nearer the real one than the gap without.", "r²SCAN can choose the wrong magnetic order, or give one to a crystal that really has none."], "caution": "The crystal's structure or ground state is in some doubt; see the notes after the results.", "structure": {"cell": {"a": 11.281, "b": 6.524, "c": 6.725}, "sites": [["Np", "4a", 0, 0.1667, 0], ["Np", "8b", 0.166, 0.3347, 0.5002], ["H", "4a", 0, 0.1527, 0.3424], ["H", "4a", 0, 0.1954, 0.6574], ["H", "4a", 0, 0.4981, 0.9392], ["H", "8b", 0.1517, 0.3469, 0.1574], ["H", "8b", 0.1665, 0.0008, 0.5864], ["H", "8b", 0.1733, 0.3253, 0.8426]], "relaxed_in": "r²SCAN", "starting_structure": "a calculated one from the Materials Project"}, "values": {"sites": {"Np1": {"isomer_shift_mm_per_s": 17, "quadrupole_coupling_mm_per_s": null}, "Np2": {"isomer_shift_mm_per_s": 18, "quadrupole_coupling_mm_per_s": null}}, "mean_isomer_shift_mm_per_s": 17}, "ground_state": {"method": "r²SCAN", "program": "dft", "energy_above_hull_meV_per_atom": 41, "magnetic_order": "ferrimagnetic", "kind_of_order_is_decided_in_this_method": false}, "notes_on_the_results": {"notes": ["At Np1 the calculation gives a quadrupole coupling eQVzz of −19.90 mm/s, from Vzz = −10.2 along b (towards a neighbouring H) and η = 0.07, with Vzz in 10²¹ V/m².", "At Np2 the calculation gives a quadrupole coupling eQVzz of −18.30 mm/s, from Vzz = −9.35 towards a neighbouring H and η = 0.02, with Vzz in 10²¹ V/m².", "No quadrupole coupling is given as a value, since the f shell may be partly filled, and this calculation can't be relied on for which of its orbitals are filled.", "No hyperfine field is given, since at Np it usually comes mostly from the 5f electrons' orbital moment, which needs spin–orbit coupling.", "The remaining notes are on the crystal's structure and ground state.", "The crystal's relaxation moved far from the starting structure.", "The crystal's structure is within 0.1 Å of space group P6_3cm.", "The crystal's relaxation began in space group P-3c1 with 24 atoms in the primitive cell, and didn't keep that symmetry.", "The crystal lies 41 meV per atom above another structure of this formula, one built by analogy with a form of UH₃, in space group Pm-3n.", "The magnetic order is undecided, since the order that was lowest in rougher runs has no final run on this structure.", "The pattern of the opposed spins is in doubt, since the order that was lowest in rougher runs seems to lack a change of structure by which the ground state gained."]}, "run_times": {"this_property": ["r²SCAN single point with electric field gradients (24 atoms, 486 k-points, spin-polarised, 800 eV cutoff): 9.8 min on 16 vCPUs (AMD EPYC)."]}}